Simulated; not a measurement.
{"fragment": "AlF3", "formula": "AlF3", "face": "Mo(111)", "about": "Part of a network of reactions for the thermal atomic layer deposition of Mo on itself. The slab was cut from the crystal at rev-vdW-DF2's lattice (a = 3.149 Å), and is 9.7 Å thick, with its lowest 50% of atoms held. In rev-vdW-DF2 its surface energy is 8% above that of the lowest face that was tried, (110). In rev-vdW-DF2's tests of this slab with Cl, CO and an adatom, a finer k-mesh than the energies' moved an energy of adsorption by up to 0.03 eV (1.5%), a wider cell (where the site was the same) by 0.010 eV (0.6%), and more held layers by 0.06 eV (3.7%), where the percentages are of those energies' mean size.", "method": "Plane-wave PAW DFT. rev-vdW-DF2 made the structures and vibrations, from starts that learned potentials proposed, and r²SCAN+rVV10, optB88-vdW and RPBE are single points on those structures. optB88-vdW is close kin to rev-vdW-DF2, so their agreement shows little, and RPBE has no dispersion, so it binds large fragments too weakly. A star marks what is adsorbed. Each fragment is alone in its cell on a clean face, where a film that grows is crowded and rough. Energies are electronic, with no zero-point energy unless they say so. The slab is Mo84, with its lowest 42 atoms held, in a cell of 1.20 nm² by 25 Å, with a dipole correction. Its k-mesh is 2×2 shifted for structures and 3×3 shifted for energies, which are extrapolated from a Gaussian smearing of 0.2 eV. Each energy had a search for lower electronic states. rev-vdW-DF2's also tested for a magnet, and the other methods have spin only where it found one. Free molecules and solids were relaxed in rev-vdW-DF2 too, in cells and meshes of their own, and each method has one cutoff for them and the slab. Atoms count as bonded within 1.22 times the sum of their covalent radii plus 0.1 Å, and hollows of different stacking aren't told apart. Wavenumbers are with the slab held still, so by the reduced mass the stretch of a bond to one of its atoms is too low, by up to about half where that atom is much the lighter.", "search": "The learned potential PET-MAD relaxed 112 starts, which were made by docking it at random sites. It then tried 64 changes to the lowest. Another learned potential relaxed 144 more starts. DFT relaxed 2 of the proposed structures.", "known_errors": ["Against 9 binding energies of H, O and small molecules on Ru, Rh and Ir, derived from measurements, the mean absolute error was 0.33 eV (29% of the mean size) in rev-vdW-DF2, 0.49 (43%) in r²SCAN+rVV10, 0.33 (29%) in optB88-vdW and 0.29 (25%) in RPBE. In rev-vdW-DF2, all of them were too strong. RPBE's error is mostly that of NH₃ and two alkanes, which it binds too weakly or not at all. In rev-vdW-DF2, 7 differences between them of over 0.2 eV (0.61 on average) were 25% off, and 100% had the right sign. So rev-vdW-DF2 missed our pass mark (0.2 eV and 25%, with differences under 50% off and 85% right in sign). Trends between faces are barely tested. No measured case had a halogen, a precursor or a large ligand, or was on Mo or a compound.", "In all 26 whole reactions that were checked against tabulated enthalpies (of metal halides, carbonyls and RuO₄), all four methods put the way from the gaseous precursor to the film too far uphill, by a mean 1.6 to 1.9 eV a molecule (47% to 57% of the mean size). Their spread doesn't show this error, and how it's shared among the steps is unknown.", "A random 75 early fragments were searched again, about three times as hard and from another seed. In rev-vdW-DF2 that found a state over 0.1 eV lower (3% of a mean formation energy) in 6 of them, by at most 0.8 eV. The larger ones among them had had about 50 to 65 starts on PET-MAD, where later ones have 112."], "first_starts_that_became_something_else_on_PET-MAD": {"AlF2* + F*": 1}, "adsorption_energy_eV": {"reaction": "AlF3(g) → AlF3*", "rev-vdW-DF2": -3.24, "r²SCAN+rVV10": -3.82, "optB88-vdW": -3.2, "RPBE": -2.52, "range": "1.30 eV, 41% of their mean size (0.62 eV without RPBE)", "signs": "agree"}, "formation_energy_eV": {"reaction": "Al(solid) + 3 HF(g) → AlF3* + 1.5 H2(g)", "rev-vdW-DF2": -6.96, "r²SCAN+rVV10": -7.61, "optB88-vdW": -7.27, "RPBE": -6.03, "range": "1.58 eV, 23% of their mean size (0.65 eV without RPBE)", "signs": "agree"}, "desorption": {"about": "Whole, by detailed balance with an ideal gas, assuming that every collision sticks with no barrier, on 15 sites a nm². It may react sooner. The adsorbate's atoms vibrate harmonically on a rigid slab, with imaginary modes and those under 50 cm⁻¹ raised to that, which understates the entropy of what is loosely bound.", "°C": [200, 300, 400], "rev-vdW-DF2_zero_point_change_on_adsorbing_eV": 0.01, "free_energy_of_adsorption_at_10_Pa_eV": {"rev-vdW-DF2": [-1.94, -1.68, -1.43], "r²SCAN+rVV10": [-2.53, -2.27, -2.01], "optB88-vdW": [-1.91, -1.65, -1.39], "RPBE": [-1.22, -0.97, -0.71]}, "log10_rate_constant_per_s": {"rev-vdW-DF2": [-16.8, -10.9, -6.8], "r²SCAN+rVV10": [-23.0, -16.0, -11.2], "optB88-vdW": [-16.4, -10.6, -6.6], "RPBE": [-9.1, -4.6, -1.4], "range": [13.9, 11.4, 9.8], "range_without_RPBE": [6.6, 5.4, 4.6]}}, "in_rev-vdW-DF2": {"bonded": "Al to 7 Mo; F to 1 Mo (×3)", "bonds_to_the_slab_Å": {"Al1–Mo(s)": [2.69, 2.9, 2.9, 2.9, 3.24, 3.24, 3.26], "F2–Mo(s)": [2.22], "F3–Mo(s)": [2.22], "F4–Mo(s)": [2.22]}, "own_bonds_Å": {"Al1–F2": 1.77, "Al1–F3": 1.77, "Al1–F4": 1.77}, "bader_charge_e": -0.58, "bader_charges_e": {"Al1": 1.97, "F2": -0.85, "F3": -0.85, "F4": -0.85}, "work_function_eV": {"clean": 4.27, "with_it": 4.66}, "d_band_centre_of_the_bonded_atoms_when_clean_eV": -0.17, "largest_move_of_a_slab_atom_Å": 0.11, "wavenumbers_cm-1": "99 114 115 183 183 209 261 262 374 531 588 589", "poses_and_their_eV_above_it_on_the_structures_mesh": [["Al to 7 Mo; F to 1 Mo (×3)", 0.0], ["Al to 4 Mo; F to 1 Mo (×3)", 0.49]], "structure_Å": "Al1 0.00 0.00 1.25; F2 -1.05 -1.21 2.03; F3 1.57 -0.30 2.02; F4 -0.53 1.51 2.02; Mo(s) 0.01 0.00 -1.44; Mo(s) 0.85 -2.43 -0.72; Mo(s) 1.70 1.95 -0.72; Mo(s) -2.53 0.49 -0.72; Mo(s) 2.60 -0.49 0.07; Mo(s) -1.73 -2.00 0.07; Mo(s) -0.87 2.50 0.07"}, "run_times": ["a search for a fragment's poses with the learned potential PET-MAD (88 atoms): 363 s on 16 vCPUs (AMD EPYC).", "relaxations with a learned potential, and not DFT (88 atoms): 15 s on one shared H100.", "rev-vdW-DF2 relaxation of a slab, 3 runs (84 to 88 atoms): 70 to 186 s each on 16 vCPUs (AMD EPYC, Intel Xeon).", "rev-vdW-DF2 single point on a slab, with a search for lower electronic states, 3 runs (84 to 88 atoms): 55 to 929 s each on 16 vCPUs (AMD EPYC, Intel Xeon).", "r²SCAN+rVV10 single point on a slab, with a search for lower electronic states, 2 runs (84 to 88 atoms): 183 to 644 s each on 16 vCPUs (AMD EPYC, Intel Xeon).", "optB88-vdW single point on a slab, with a search for lower electronic states, 2 runs (84 to 88 atoms): 68 to 81 s each on 16 vCPUs (AMD EPYC, Intel Xeon).", "RPBE single point on a slab, with a search for lower electronic states, 2 runs (84 to 88 atoms): 75 to 168 s each on 16 vCPUs (AMD EPYC, Intel Xeon).", "rev-vdW-DF2 force constants of an adsorbate by finite differences in the DFT code (88 atoms): 740 s on 16 vCPUs (Intel Xeon)."]}